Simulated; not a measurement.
{"formula": "Te", "space_group": "P3_121", "property": "a dopant's or impurity's charge states, levels and formation energy", "of": {"defect": "interstitial Pt"}, "series": ["Guests between the atoms in Te (P3_121)", "Pt between the atoms in different crystals"], "results": {"r²SCAN+rVV10": {"method": {"name": "r²SCAN+rVV10 supercell at one k-point, searched from several starting structures in PBEsol, corrected for its size, and set against HSE06's band edges, with the energies of the states that are stable or nearly so from a larger supercell of 117 atoms at four k-points", "program": "VASP 6.6.1 for the supercells and the alignment of the band edges, and our DFT code for the host's permittivities, gap in HSE06 and competing phases, with our own scripts for the search, the relaxations and the size correction", "known_error": "As it's run here, against 10 measured levels of interstitials (all in Si or Ge), this method was 0.08 eV off on average, or 7% of the gap (18% at worst), where guessing mid-gap is 27% off. Any that it didn't find in the gap (2) count as at its edge. That passed our mark. As it's run here, against 33 measured levels of 4d and 5d metals on a site (21 in Si or Ge), this method was 0.18 eV off on average, or 14% of the gap (35% at worst), and mostly too high, where guessing mid-gap is 26% off. Any that it didn't find in the gap (5) count as at its edge. That passed our mark. For impurities of all sorts it missed our pass mark in Ge, since it lacked over a fifth of the levels and it often mistook the change from one guest to another: 29 levels were 24% of the gap off on average, and mostly too high. The tests of the method as it's run here weren't blind: the calculation, and our rules for which values count, were refined after results on those cases had been seen, though nothing was fitted to them. Formation energies were checked only for 8 interstitial 3d metals in Si, and were 0.43 eV (16%) from measured ones on average, and mostly too low.", "formation_energies": "They are VASP's, all raised by 0.03 eV, which is our DFT code's difference from it on single points at a charge of 0, each with its own elements. That is because VASP's PAW files here are lighter."}, "values": {"host_band_gap_in_HSE06_eV": 0.61, "stable_charges": [0], "further_charges_may_be_stable": true, "transition_levels": [], "formation_energy_with_fermi_level_at_valence_band_top_eV": {"0": 1.85}, "formation_energy_with_fermi_level_in_mid_gap_eV": 1.85, "growth_for_these_energies": {"favours_the_defect": "most", "chemical_potentials_from_elements_at_0_K_eV": {"Pt": -1.28}, "in_equilibrium_with": ["solid PtTe₂ from the Materials Project"]}}, "bader_charges": {"method": "Bader's partition of r²SCAN+rVV10's density in our DFT code, on VASP's structures and spins, in units of e. They are usually much smaller than formal charges.", "by_the_cell's_charge": {"+2": {"guest": -0.41, "nearest_neighbours": [{"element": "Te", "count": 4, "mean_charge": 0.13, "in_the_perfect_crystal": 0.0}]}, "0": {"guest": -0.5, "nearest_neighbours": [{"element": "Te", "count": 4, "mean_charge": 0.08, "in_the_perfect_crystal": 0.0}]}}}, "second_code": {"method": "Our DFT code repeated the stable states in r²SCAN+rVV10 as single points on VASP's structures and spins, with its own PAW files and its own energies of the elements. It then searched each for a lower electronic state, with the spin free and the atoms held. The structures, the band edges, any change in a larger supercell and any hydrogen-like estimate are taken from the first calculation, so those aren't checked.", "formation_energy_from_the_elements_in_mid_gap": {"VASP_eV": 0.54, "dft_eV": 0.57, "difference_as_percent": 6.4}, "search_by_charge": {"+2": "It found no state more than 0.05 eV lower.", "0": "It found no state more than 0.05 eV lower."}}}, "HSE06": {"method": {"name": "HSE06 supercell at one k-point, with the atoms relaxed from where r²SCAN+rVV10 left them after a search in PBEsol, and corrected for its size, with r²SCAN+rVV10's changes of energy in a larger supercell of 117 atoms at four k-points", "program": "Our DFT code, after the semilocal runs in VASP 6.6.1, with our own scripts for the search, the relaxations and the size correction", "known_error": "As it's run here, against 9 measured levels of interstitials (all in Si or Ge), this method was 0.13 eV off on average, or 12% of the gap (28% at worst), where guessing mid-gap is 26% off. Any that it didn't find in the gap (2) count as at its edge. That missed our pass mark, since it lacked over a fifth of the levels. It gave no value for 1 more. As it's run here, against 33 measured levels of 4d and 5d metals on a site (21 in Si or Ge), this method was 0.12 eV off on average, or 10% of the gap (32% at worst), and mostly too high, where guessing mid-gap is 26% off. Any that it didn't find in the gap (6) count as at its edge. That passed our mark. For impurities of all sorts it missed our pass mark in Ge, since it lacked over a fifth of the levels and it often mistook the change from one guest to another: 30 levels were 24% of the gap off on average, and mostly too high. The tests of the method as it's run here weren't blind: the calculation, and our rules for which values count, were refined after results on those cases had been seen, though nothing was fitted to them."}, "values": {"host_band_gap_eV": 0.61, "stable_charges": null, "transition_levels": [{"charges": "+2/0", "above_valence_band_eV": null, "below_conduction_band_eV": null}]}}, "DD-RSH-CAM": {"method": {"name": "DD-RSH-CAM supercell at one k-point, with the atoms relaxed from where r²SCAN+rVV10 left them after a search in PBEsol, and corrected for its size, with r²SCAN+rVV10's changes of energy in a larger supercell of 117 atoms at four k-points", "program": "Our DFT code, after the semilocal runs in VASP 6.6.1, with our own scripts for the search, the relaxations and the size correction", "known_error": "As it's run here, against 9 measured levels of interstitials (all in Si or Ge), this method was 0.23 eV off on average, or 20% of the gap (54% at worst), and mostly too high, where guessing mid-gap is 26% off. Any that it didn't find in the gap (2) count as at its edge. That missed our pass mark, since it lacked over a fifth of the levels. It gave no value for 1 more. As it's run here, against 31 measured levels of 4d and 5d metals on a site (21 in Si or Ge), this method was 0.17 eV off on average, or 13% of the gap (32% at worst), and mostly too high, where guessing mid-gap is 25% off. Any that it didn't find in the gap (6) count as at its edge. That passed our mark. It gave no value for 2 more. For impurities of all sorts it missed our pass mark in Ge, since it lacked over a fifth of the levels and it often mistook the change from one guest to another: 30 levels were 23% of the gap off on average, and mostly too high. The tests of the method as it's run here weren't blind: the calculation, and our rules for which values count, were refined after results on those cases had been seen, though nothing was fitted to them."}, "values": {"host_band_gap_eV": 0.41, "stable_charges": [0], "further_charges_may_be_stable": true, "transition_levels": []}}}, "formation_energy_from_the_elements_in_mid_gap": {"about": "The guest comes from its element at 0 K, and any atom that it replaces returns to its own, so no compound limits their chemical potentials. The Fermi level is in the middle of HSE06's gap, and each method has its own lowest charge there. The elements have r²SCAN's structures and magnetic orders in each method, but for weak moments and moves worth under 0.05 eV, and any change that r²SCAN found in a larger supercell is added in each. Unless it's noted otherwise, the r²SCAN and rev-vdW-DF2 values are VASP's, shifted by our DFT code's difference from it on single points in r²SCAN. The HSE06 value comes from the same code and supercells as its levels, with no dispersion forces. The rev-vdW-DF2 value comes from single points in VASP on r²SCAN's structures and spins, at each charge within 0.5 eV of the lowest in r²SCAN. HSE06's and rev-vdW-DF2's formation energies haven't been checked against measurements.", "r²SCAN+rVV10": {"program": "VASP, shifted towards our DFT code", "charge": 0, "energy_eV": 0.57}, "HSE06": {"no_value": "It isn't settled in this method."}, "rev-vdW-DF2": {"program": "VASP, shifted towards our DFT code", "charge": 0, "energy_eV": 0.62}, "agreement": {"on_the_sign": "they agree", "spread_eV": 0.05, "spread_as_percent_of_the_mean_size": 8}}, "explaining_quantities": {"about": "These are for the first supercell, and the charges that came out stable, except those whose energy is only an estimate. Each functional relaxes from the last one's structure, and stops once it's predicted to gain under 8 meV more (16 in r²SCAN, after its first step), so distances may be a few hundredths of an Å off its own minimum, or still the last one's. One k-point can split bonds that should be equal, by as much as 6% for a soft centre in a narrow gap, and so a splitting of that size doesn't show a real distortion. A guest's move off its site may be false too. Orbitals are Kohn–Sham ones at the supercell's one k-point, which misses the band edges, and count from that functional's own valence-band top with no correction for the cell's charge, so they aren't transition levels. The nearest atoms needn't all be bonded.", "host_band_edges_on_r²SCAN+rVV10's_structure_with_the_mean_potentials_aligned": {"r²SCAN+rVV10": {"valence_band_top_eV": 0.0}, "HSE06": {"valence_band_top_eV": -0.22, "conduction_band_bottom_eV": 0.39}}, "host_static_permittivity_in_r²SCAN_principal_values": [36.9, 36.9, 52.2], "r²SCAN+rVV10": {"moments_and_shares": "within VASP's atomic spheres", "by_charge": {"+2": {"is_settled": false, "nearest_atoms_Å": {"Te": [2.53, 2.6, 2.61, 2.62]}, "largest_move_of_a_host_atom_Å": 0.58, "the_cell's_moment_μB": 0, "highest_filled_orbital": {"eV": -0.34, "percent_on_the_guest": 1}, "lowest_empty_orbital": {"eV": 0.32, "percent_on_the_guest": 15}}, "0": {"nearest_atoms_Å": {"Te": [2.54, 2.56, 2.58, 2.59]}, "largest_move_of_a_host_atom_Å": 0.59, "the_cell's_moment_μB": 0, "highest_filled_orbital": {"eV": -0.22, "percent_on_the_guest": 8}, "lowest_empty_orbital": {"eV": 0.61, "percent_on_the_guest": 3}}}}, "HSE06": {"moments_and_shares": "Hirshfeld's and Voronoi's, in our DFT code", "by_charge": {"+2": {"is_settled": false, "nearest_atoms_Å": {"Te": [2.53, 2.59, 2.6, 2.6]}, "largest_move_of_a_host_atom_Å": 0.65, "the_cell's_moment_μB": 0, "highest_filled_orbital": {"eV": -0.35, "percent_on_the_guest": 0}, "lowest_empty_orbital": {"eV": 0.75, "percent_on_the_guest": 10}}, "0": {"is_settled": false, "nearest_atoms_Å": {"Te": [2.54, 2.56, 2.56, 2.57]}, "largest_move_of_a_host_atom_Å": 0.57, "the_cell's_moment_μB": 0, "highest_filled_orbital": {"eV": -0.21, "percent_on_the_guest": 5}, "lowest_empty_orbital": {"eV": 1.08, "percent_on_the_guest": 3}}}}, "DD-RSH-CAM": {"moments_and_shares": "Hirshfeld's and Voronoi's, in our DFT code", "by_charge": {"0": {"nearest_atoms_Å": {"Te": [2.55, 2.56, 2.57, 2.58]}, "largest_move_of_a_host_atom_Å": 0.58, "the_cell's_moment_μB": 0, "highest_filled_orbital": {"percent_on_the_guest": 4}, "lowest_empty_orbital": {"eV": 0.8, "percent_on_the_guest": 2}}}}}, "structure": {"host": {"relaxed_in": "r²SCAN+rVV10", "relaxed_by": "our DFT code", "cell": {"a": 4.472, "c": 5.946}, "sites": [["Te", "3a", 0.2642, 0, "1/3"]], "starting_structure": "a measured one from the Crystallography Open Database"}, "defect_in_r²SCAN+rVV10": {"supercell_vectors_Å": [[-13.417, 0.0, 0.0], [-6.708, -11.619, 0.0], [-6.708, 3.873, 11.891]], "the_16_nearest_atoms_from_the_guest_by_charge_Å": {"+2, not settled": [["Te", 2.48, 0.45, -0.23], ["Te", -0.35, -1.64, -1.99], ["Te", -0.75, 1.58, 1.94], ["Te", -2.57, 0.47, 0.04], ["Te", 1.46, -2.52, 1.89], ["Te", -0.37, -3.79, -0.01], ["Te", 2.15, 2.6, -2.2], ["Te", -0.28, -1.45, 3.86], ["Te", -2.49, 2.57, -2.07], ["Te", -0.24, 4.23, -0.07], ["Te", -0.79, 1.41, -4.0], ["Te", -3.03, -2.45, 1.9], ["Te", 3.94, 1.54, 2.01], ["Te", 1.69, -2.42, -3.96], ["Te", 2.01, 2.47, 3.83], ["Te", 4.39, -1.43, -2.1]], "0": [["Te", 0.74, 2.41, 0.27], ["Te", -1.48, 0.14, -2.09], ["Te", 0.44, -1.05, 2.32], ["Te", -1.47, -2.13, 0.16], ["Te", 2.84, -0.02, -1.76], ["Te", 3.0, -2.16, 0.2], ["Te", 0.34, -0.99, -3.9], ["Te", -2.04, 2.96, 2.13], ["Te", -3.76, 1.88, 0.11], ["Te", 0.68, -3.78, -1.82], ["Te", -1.47, 0.08, 4.07], ["Te", 2.71, 3.03, 2.26], ["Te", 0.8, 4.18, -2.01], ["Te", -4.11, -0.98, 2.09], ["Te", 3.12, 0.05, 4.13], ["Te", -2.01, 3.05, -3.87]]}}}, "notes": {"on all the methods": ["Charges from +4 to 0 were calculated, in a supercell of 54 atoms whose images lie 13.4 Å apart. There, at one mean-value k-point, away from Γ, VASP relaxed 88 defect structures with PBEsol, and then, with r²SCAN+rVV10, the best at each charge that the defect held. A relaxation stops, often at its first step in the second functional, once it is predicted to gain under 4 meV more in the first or 8 meV in the second (16 after its first step), and that gain is counted. One that runs out of steps may have up to 50 meV left. The size correction (after Kumagai and Oba) uses a static permittivity of 37 to 52 by axis. Across a direct gap of only 0.37 eV that permittivity may be too large, and so the correction too small. It may also be unconverged. Of the structures in PBEsol, 72 began from random places, at charges of +2, +1 and 0, and two of these came to no usable end. An earlier best structure at each such charge was also relaxed further in PBEsol, towards a tolerance of 0.2 meV. Where PBEsol left other forms near the best there, the lowest few were relaxed in r²SCAN+rVV10 too. Last, four in PBEsol began from the best structure of a nearby charge. That stage, with its finds carried to nearby charges, lowered the first supercell's own state by 0.38 eV at 0. Since the first supercell's size can decide between close structures, three more of them, at charges of +2 and 0, were relaxed in r²SCAN+rVV10 in a larger one too. No clearly lower state came of that.", "Only its likeliest places and some random ones were calculated, so a lower one may have been missed.", "A guest that takes a host atom's site, and leaves that atom between the others, can count as this defect too, but the search often misses such forms. The values aren't compared with those of the two as separate defects, which may cost less.", "Only the nearest neighbours are listed, so longer bonds may be left out.", "Every value leaves out spin–orbit coupling, which in r²SCAN+rVV10 narrows the host's gap by 0.18 eV (56%). It is strong in the 5d shell of Pt, so any level or spin that involves that shell is less sure.", "The host was relaxed with its symmetry kept. On a coarser k-mesh that both codes took, VASP's gap with the supercell's PAW files differs from our DFT code's in HSE06 by −0.056 eV (−9.1%), and in DD-RSH-CAM by −0.037 eV (−9.0%). The conduction-band bottom is set by our DFT code's gap, so depths below it from VASP's cells would change by as much against VASP's own.", "DD-RSH-CAM's share of exact exchange comes from the electronic permittivity in r²SCAN, and wasn't made self-consistent. Fitted to the screening in the random-phase approximation on r²SCAN's bands, its inverse range is 1.17 Å⁻¹.", "Spin–orbit coupling closes the host's gap in r²SCAN, or nearly does, and may invert its bands, so that gap's change may understate how far the edges move.", "The search can still miss a lower structure. In 91 settled defects of a random sample, twelve further random starting structures at each charge that they held lowered the least energy at some Fermi level by over 0.1 eV in 11, in r²SCAN's first supercell. The median of those falls was 0.4 eV (17% of the gap), and the largest 1.9 eV. Counting unstable charges too, 27 of 424 states fell by over 0.1 eV. This record's search had one more round than was tested there, and how often that still misses a structure wasn't measured.", "At a charge of 0, the search's last stage replaced its earlier state, for a gain of under 0.5 eV. That earlier state could still be the lower in a larger supercell or a hybrid.", "To scale any error here, 0.1 eV is 16% of this crystal's gap in HSE06. The tests and other runs of ours that the methods' notes cite mostly used earlier builds of the programs."], "on r²SCAN+rVV10": ["Aligned by the mean electrostatic potential, HSE06's valence-band top lies 0.22 eV below r²SCAN+rVV10's, and its conduction-band bottom 0.10 eV above r²SCAN+rVV10's, whose gap is 0.29 eV with the supercell's settings. Unless it is said below, a deep level stays put while those edges move, so its depth changes by that edge's shift.", "With r²SCAN+rVV10, VASP also relaxed the states that are stable or nearly so in a larger supercell, of 117 atoms whose images lie 17.2 Å apart, and corrected them likewise. That changed their energies by −0.05 eV at +2, −0.08 eV at +1 and +0.06 eV at 0. In that cell they and the perfect crystal were last relaxed with four k-points in place of one, which by itself changed their energies by up to 0.01 eV. The results include those changes, while the structures and the relaxation that follows a capture are the first cell's. Any other charge takes the change of the nearest one that was repeated. Counting from the valence-band top, the first cell alone gave (+2/0) at 0.08 eV. Not all of that is settled.", "At a charge of +2, it has 4 Te at 2.53 to 2.62 Å. At a charge of 0, it has 4 Te at 2.54 to 2.59 Å.", "From its element at 0 K, whatever else that would form, it costs 1.28 eV less.", "The following capture's numbers are only for information, and aren't settled, since the energy of one of its two charges isn't. At a charge of +2 the defect can capture an electron from the conduction-band bottom, which frees 0.37 eV. The atoms then move, by 5.1 amu^½ Å in mass-weighted distance, and give 0.20 eV to phonons, so the emission peaks at 0.17 eV. By the forces that set off that motion, the phonons' mean energy is 10 meV, and so the Huang–Rhys factor is 20. That makes the band 0.11 eV wide at half its height in the cold, and 0.24 eV at 300 K. The two states' parabolas cross 0.03 eV up, which is the classical barrier to capture without light. Any error in HSE06's gap passes into these energies. This capture is at the level (+2/+1), 0.24 eV above the valence-band top and 0.37 eV below the conduction-band bottom. That isn't among the levels above, since the state at a charge of +1 misses being stable by 0.11 eV where it comes nearest. In that state, with one unpaired electron and 55% of the atoms' spin on two Te and one Pt, it has 4 Te at 2.52 to 2.62 Å.", "Where Pt has a partly filled d or f shell, its levels are less sure, since r²SCAN misplaces such a shell. No run was made at a negative charge, since the search stops where PBEsol shows no level of the defect's own for more electrons, so such a state isn't ruled out.", "At a charge of +2, but for the move of the valence-band top to HSE06's, holes are bound hardly more deeply than in the perfect crystal, if at all, and may lie on the host. So that charge isn't counted. Whether a charge more positive than 0 is stable isn't known, since that turns on an energy that this method can't give.", "These numbers aren't settled, and are only for information. With the Fermi level at the valence-band top, the formation energy came out at 1.58 eV at a charge of +2 and 1.82 eV at +1. Counted from the valence-band top, the runs put the level (+2/0) at 0.13 eV.", "The chemical potentials rest on energies at 0 K in r²SCAN+rVV10, by our DFT code, of the elements, the host and any competing phases, each relaxed within its symmetry and searched for lower magnetic states in small cells. Those phases were picked from lists of known and predicted crystals by earlier calculations and learned potentials' estimates, so one may have been missed. Unmeasured cells that seem to be only the host with a little of the guest weren't counted."], "on HSE06": ["Our DFT code then relaxed the perfect cell and three of the defect's structures in HSE06, on the same lattice but without dispersion forces. The perfect cell's atoms moved by up to 0.03 Å, which gained 0.23 eV, and the defect's structures were given the same moves beforehand. The valence-band top and the gap of 0.61 eV are HSE06's by our DFT code for the crystal's own cell, whose atoms were relaxed likewise, but on a k-mesh and with its symmetry kept. That hardly changed the gap.", "The study in r²SCAN has these doubts. At a charge of +2, but for the move of the valence-band top to HSE06's, holes are bound hardly more deeply than in the perfect crystal, if at all, and may lie on the host. So that charge isn't counted. Whether a charge more positive than 0 is stable isn't known, since that turns on an energy that this method can't give. The hybrid started only from its structures, so a level beside a charge of +2 isn't settled here either.", "At each structure's end our DFT code searched for a lower electronic state, with the net spin free. The atoms were held in that search, so it can miss a state that is lower only once they have moved. For the states that count it found none more than 0.03 eV lower.", "With r²SCAN+rVV10, VASP also relaxed the states that are stable or nearly so in a larger supercell, of 117 atoms whose images lie 17.2 Å apart, and corrected them likewise. That changed their energies by −0.05 eV at +2, −0.08 eV at +1 and +0.06 eV at 0. In that cell they and the perfect crystal were last relaxed with four k-points in place of one, which by itself changed their energies by up to 0.01 eV. HSE06 wasn't run in that cell, and its energies at those charges are given the same changes. Any other charge takes the change of the nearest one that was repeated.", "As the Fermi level rises through the gap, the defect's charge seems to go from +2 to 0. (+2/0) isn't settled, and came out 0.10 eV above the valence-band top and 0.52 eV below the conduction-band bottom. It takes more than one electron at once (negative U), and there the charge +1 lies 0.16 eV higher. No negative state was found to be stable in the gap.", "Counting from the valence-band top, the study from r²SCAN+rVV10's energies, in the same gap, has (+2/0) at 0.13 eV. Not all of that study's levels are settled.", "At a charge of +2, it has 4 Te at 2.53 to 2.60 Å. At a charge of 0, it has 4 Te at 2.54 to 2.57 Å.", "The defect's own relaxation in HSE06 gained 0.07 eV at +2, 0.04 eV at +1 and 0.03 eV at 0.", "The following capture's numbers are only for information, and aren't settled, since one of its two states isn't counted as stable. At a charge of +2 the defect can capture an electron from the conduction-band bottom, which frees 0.36 eV. The atoms then move, by 6.1 amu^½ Å in mass-weighted distance, and give 0.28 eV to phonons, so the emission peaks at 0.08 eV. By the forces that set off that motion, the phonons' mean energy is 11 meV, and so the Huang–Rhys factor is 25. That makes the band 0.13 eV wide at half its height in the cold, and 0.29 eV at 300 K. The two states' parabolas cross 0.01 eV up, which is the classical barrier to capture without light. Any error in HSE06's gap passes into these energies. This capture is at the level (+2/+1), 0.25 eV above the valence-band top and 0.36 eV below the conduction-band bottom. That isn't among the levels above, since the state at a charge of +1 misses being stable by 0.16 eV where it comes nearest. In that state, with one unpaired electron and 57% of the atoms' spin on two Te and one Pt, it has 4 Te at 2.52 to 2.61 Å.", "Where Pt has a partly filled d or f shell, its levels are less sure, since its starting structures and spins come from semilocal functionals, and a hybrid too can misplace such a shell. No run was made at a negative charge, since the search stops where PBEsol shows no level of the defect's own for more electrons, so such a state isn't ruled out. That near the valence-band top, and at so high a charge, (+2/0) may not lie in the gap at all, given the error of the correction for the cell's size."], "on DD-RSH-CAM": ["Our DFT code then relaxed the perfect cell and three of the defect's structures in DD-RSH-CAM, on the same lattice but without dispersion forces. The perfect cell's atoms moved by up to 0.01 Å, which gained 0.02 eV, and the defect's structures were given the same moves beforehand. The valence-band top and the gap of 0.41 eV are DD-RSH-CAM's by our DFT code for the crystal's own cell, whose atoms were relaxed likewise, but on a k-mesh and with its symmetry kept. That hardly changed the gap. DD-RSH-CAM's share of exact exchange falls from 100% at short range to 3% at long range, which is the inverse of the crystal's electronic permittivity, and is half way between at 0.4 Å.", "The study in r²SCAN has these doubts. At a charge of +2, but for the move of the valence-band top to HSE06's, holes are bound hardly more deeply than in the perfect crystal, if at all, and may lie on the host. So that charge isn't counted. Whether a charge more positive than 0 is stable isn't known, since that turns on an energy that this method can't give. The hybrid started only from its structures, so a level beside a charge of +2 isn't settled here either.", "At each structure's end our DFT code searched for a lower electronic state, with the net spin free. The atoms were held in that search, so it can miss a state that is lower only once they have moved. For the states that count it found none more than 0.03 eV lower.", "With r²SCAN+rVV10, VASP also relaxed the states that are stable or nearly so in a larger supercell, of 117 atoms whose images lie 17.2 Å apart, and corrected them likewise. That changed their energies by −0.05 eV at +2, −0.08 eV at +1 and +0.06 eV at 0. In that cell they and the perfect crystal were last relaxed with four k-points in place of one, which by itself changed their energies by up to 0.01 eV. DD-RSH-CAM wasn't run in that cell, and its energies at those charges are given the same changes. Any other charge takes the change of the nearest one that was repeated.", "The defect is neutral at every Fermi level, with no level found in the gap. No positive state was found to be stable in the gap (though +2 misses by only 0.01 eV). No negative state was found to be stable in the gap.", "Counting from the valence-band top, the study from r²SCAN+rVV10's energies, in HSE06's gap of 0.6 eV, has (+2/0) at 0.13 eV. That puts (+2/0) 0.48 eV below HSE06's conduction-band bottom. Not all of that study's levels are settled.", "At a charge of 0, it has 4 Te at 2.55 to 2.58 Å.", "At a charge of +2 it can rearrange, but the best such structure that was found misses being stable by 0.01 eV where it comes nearest: it has 4 Te at 2.54 to 2.61 Å.", "The defect's own relaxation in DD-RSH-CAM gained 0.04 eV at +2, 0.02 eV at +1 and 0.02 eV at 0.", "Where Pt has a partly filled d or f shell, its levels are less sure, since its starting structures and spins come from semilocal functionals, and a hybrid too can misplace such a shell. No run was made at a negative charge, since the search stops where PBEsol shows no level of the defect's own for more electrons, so such a state isn't ruled out."]}, "run_times": ["HSE06 single point, with a search for lower states, in our DFT code, 2 runs (54 to 55 atoms): 359 to 833 s each on 8 vCPUs (AMD EPYC, Intel Xeon).", "HSE06 relaxation, with a search for lower states, in our DFT code, 4 runs (54 to 55 atoms): 304 to 1,432 s each on 8 vCPUs (AMD EPYC, Intel Xeon).", "HSE06 band edges of the host in our DFT code, 2 runs (3 atoms): 18 to 27 s each on 16 vCPUs (AMD EPYC, Intel Xeon).", "HSE06 relaxation of the host's own cell in our DFT code (3 atoms): 12 s on 8 vCPUs (AMD EPYC).", "DD-RSH-CAM single point, with a search for lower states, in our DFT code (54 atoms): 665 s on 8 vCPUs (Intel Xeon).", "DD-RSH-CAM relaxation, with a search for lower states, in our DFT code, 4 runs (54 to 55 atoms): 296 to 849 s each on 8 vCPUs (AMD EPYC).", "DD-RSH-CAM band edges of the host in our DFT code, 2 runs (3 atoms): 32 to 43 s each on 16 vCPUs (AMD EPYC, Intel Xeon).", "DD-RSH-CAM relaxation of the host's own cell in our DFT code (3 atoms): 31 s on 8 vCPUs (Intel Xeon).", "HSE06 single point of a reference in our DFT code (1 atoms): 9 s on 8 vCPUs (AMD EPYC).", "r²SCAN+rVV10 single point, with a search for lower states, in our DFT code, 3 runs (54 to 55 atoms): 161 to 333 s each on 8 vCPUs (Intel Xeon).", "r²SCAN+rVV10 single point of a reference in our DFT code (1 atoms): 4 s on 8 vCPUs (AMD EPYC)."]}